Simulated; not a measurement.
{"formula": "C8H3ClN4S4", "space_group": "P2_1/c", "property": "Bader charges", "method": {"name": "r²SCAN+rVV10, with Bader's analysis of the density", "program": "our DFT code", "known_error": "In our tests on over 100 crystals, our DFT code's and VASP's mean charges of an element differed by 0.01 e in the median, and by about 0.3 e at most, in perchlorates, where our DFT code's match a calculation with all the electrons."}, "notes": ["Sites are numbered by element in the order of the structure's list, and are given only where an element's atoms differ by 0.05 e or more.", "A Bader charge is not an oxidation state: in a salt it's usually smaller, and in an alloy it also counts how the atoms share the space.", "Our own script averages the atoms' charges, and gives any maximum of the density on a bond between two like atoms of a non-metal or metalloid to those atoms."], "caution": "The crystal's structure or ground state is in some doubt; see the notes after the results.", "values": {"mean_charges_e": {"C": 0.12, "H": 0.18, "N": -0.65, "S": 0.32, "Cl": -0.18}, "charges_of_unlike_sites_e": {"C1": -0.32, "C2": -0.31, "C3": -0.21, "C4": -0.2, "C5": -0.14, "C6": -0.22, "C7": 1.09, "C8": 1.26, "H1": 0.16, "H2": 0.17, "H3": 0.22, "N1": -0.67, "N2": -0.63, "N3": -0.67, "N4": -0.61, "S1": 0.29, "S2": 0.31, "S3": 0.3, "S4": 0.37}, "mean_basin_volumes_Å3": {"C": 9.5, "H": 4.7, "N": 13.3, "S": 24.5, "Cl": 28.8}}, "structure": {"cell": {"a": 7.314, "b": 22.441, "c": 7.008, "beta": 107.06}, "sites": [["C", "4e", 0.0247, 0.1228, 0.2373], ["C", "4e", 0.0972, 0.587, 0.4009], ["C", "4e", 0.2405, 0.2086, 0.4122], ["C", "4e", 0.2665, 0.1654, 0.5501], ["C", "4e", 0.3049, -0.0012, 0.0872], ["C", "4e", 0.326, 0.5458, 0.7225], ["C", "4e", 0.3943, 0.0564, 0.1311], ["C", "4e", 0.4511, 0.658, 0.2869], ["H", "4e", 0.3111, 0.2516, 0.4349], ["H", "4e", 0.3606, 0.1683, 0.7015], ["H", "4e", 0.4121, 0.542, 0.8774], ["N", "4e", 0.3589, 0.0962, -0.0166], ["N", "4e", 0.4111, 0.6186, 0.1389], ["N", "4e", 0.4388, 0.15, 0.0264], ["N", "4e", 0.4909, 0.5654, 0.1807], ["S", "4e", 0.0822, 0.1947, 0.18], ["S", "4e", 0.1399, 0.0999, 0.4812], ["S", "4e", 0.1546, 0.5146, 0.3466], ["S", "4e", 0.2043, 0.6103, 0.6468], ["Cl", "4e", 0.3537, 0.7275, 0.2293]], "relaxed_in": "r²SCAN+rVV10", "starting_structure": "a measured one from the Crystallography Open Database"}, "ground_state": {"method": "r²SCAN+rVV10", "program": "our DFT code", "energy_above_hull_meV_per_atom": 458, "magnetic_order": "none"}, "notes_on_the_results": {"notes": ["The remaining notes are on the crystal's structure and ground state.", "Its volume ends 8% smaller and its cell's c ends 7% shorter than in the measured structure from which it began. The calculation leaves out thermal and zero-point expansion.", "In r²SCAN+rVV10, a gap as narrow as this crystal's is often half the real one, or less."]}, "run_times": {"this_property": ["Our DFT code, r²SCAN+rVV10 single point with Bader charges (80 atoms, 40 k-points): 1.7 min on 16 vCPUs (Intel Xeon)."]}}